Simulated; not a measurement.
{"material": "amorphous SiO₂/largely crystalline HfO₂ with an oxide layer of 50% Pm and 50% Zr, at 3.6×10¹⁴ cations/cm²", "family": "thinner and thicker dipole layers between amorphous silica and largely crystalline hafnia", "design": {"dopant": "Pm", "codopant": "Zr", "share": 50, "cations": 4}, "added_cations_1e14_per_cm2": {"Pm": 1.81, "Zr": 1.81}, "method": "Learned potentials made this structure. NEP89 quenched the two films, and PET-MAD relaxed them, and then, with every mass set to 25 u, melted the middle of the stack at 5000 K, held it at 3200 K for 4.5 ps, cooled it to 1400 K in 9 ps and then to 100 K, and relaxed it. r²SCAN in our DFT code at 500 eV (PAW, Γ point, dipole correction) then relaxed it for up to 12 steps, towards 0.12 eV/Å. Atoms tagged 0 stayed where the potentials put them, and those tagged 2 moved as one body. The undoped stacks' and crystalline oxides' values were calculated beforehand in our DFT code, with the same PAW files. A threshold shift is the vacuum step of a blank, which is the same stack with a layer of HfO₂, less this stack's. The learned potential is poor for open 4f shells, so it melted La in place of Pm, and only the DFT relaxation tells the two apart. There Pm is trivalent, with its 4f electrons held in the core, so their levels are left out of the gap. The blank's layer has as many cations as this one. What HSE06 adds to the blank is taken from a blank with eight. No cell was tested for whether bonds still join the silica to the hafnia.", "check_against_measurements": "At this dose the method failed its check. With La, Al and Y, mean shifts from the blank were 0.165 V off, where predicting no shift gives 0.166, though the three came out in the measured order. From the stack with no layer, which wasn't the check's zero, they were 0.05 V off. The measured values were interpolated or scaled from other doses, and the other elements and quantities are unchecked at this one. No measured shift was compared for Pm. No measured shift was compared for Zr.", "limits": "There is no silicon channel, gate metal or fixed charge, and the layer was put at the interface by hand. The potentials have no explicit long-range electrostatics. PET-MAD's energies favour large dipoles more than r²SCAN's do, so it probably exaggerates differences between layers. The slab's free faces can set its gap. The melt's height is fixed by an assumed volume for each oxide, which the added thickness mostly repeats.", "note": "This is one small glass. Its step scatters from glass to glass by 0.6 to 1.2 V, depending on the layer, so only the mean of many is a prediction. A state's shares are as our DFT code divides it among the atoms, and another division would give other shares.", "caution": "Some of these results are doubtful; see the notes after them.", "zero_of_the_shifts": "The blank only adds HfO₂ to HfO₂, which should shift nothing, yet its vacuum step lies 0.21 ± 0.05 V from that of the stack with no layer, for an unknown cause. So the zero of these shifts is unsure by about that much, and those from the blank were mostly more negative than the measured ones.", "threshold_shift_of_all_cells_V": {"mean": -0.258, "standard_error": 0.069, "cells": 127, "mean_from_the_stack_with_no_layer": -0.045}, "r2SCAN": {"vacuum_step_hafnia_less_silica_eV": -0.892, "slab_gap_eV": 4.048, "highest_filled_state_shares": {"O": 0.94, "Si": 0.0, "Hf": 0.05, "Zr": 0.0, "Pm": 0.01}, "lowest_empty_state_shares": {"O": 0.4, "Si": 0.0, "Hf": 0.6, "Zr": 0.0, "Pm": 0.01}, "threshold_shift_V": 0.214, "largest_force_left_eV_per_angstrom": 0.12, "dopants": {"Pm": {"effective_coordination_number": 4.31, "oxygen_bond_angstrom": 2.334, "share_of_its_oxygens_on_Si": 0.22, "share_of_its_oxygens_on_Hf": 0.67}, "Zr": {"effective_coordination_number": 4.31, "oxygen_bond_angstrom": 2.0, "share_of_its_oxygens_on_Si": 0.38, "share_of_its_oxygens_on_Hf": 0.5}}, "Si_O_Si_bridges": 45, "oxygens_on_one_Si": 6, "O_O_bonds": 0}, "structure_from_the_learned_potentials": {"cell_angstrom": [10.5, 10.5, 28.0], "elements": "O Si O Si O O O O O O Si O Si O O O O Si O Si O O O Si O O Si O O O O Si Si Si O O Si O Si O O O O O O O Si Si Si O Si O Si Si O Si O O O O Si O Si Si O O O O O O Si O O Hf O O O O O O O Hf O O Hf O O Hf Hf Hf Hf O O O O O Hf O O O O O Hf O Hf Hf Hf O Hf O Hf Hf O O O Hf O Hf Hf O O O O Hf O O O O O O Hf O O Hf O O Hf O O Hf Hf O O O Zr Pm O Zr O Pm O O O O O", "tags": "10001100010110110101101110011001111100011100111000100111100001000000010011211212221112221112221121211221212112211211211221221222211222112112221111111111111", "positions_angstrom": [[1.014, 3.26, 10.31], [8.499, 0.38, 6.563], [6.005, 5.307, 8.155], [9.253, 5.872, 7.098], [7.274, 2.143, 12.177], [6.968, 3.832, 10.108], [2.183, 1.842, 8.344], [8.112, 10.235, 8.006], [0.698, 2.908, 6.423], [6.082, 9.176, 9.625], [9.8, 2.844, 7.27], [1.724, 5.884, 10.784], [0.988, 1.888, 9.447], [5.594, 0.103, 7.536], [2.867, 3.913, 11.972], [9.182, 0.747, 10.942], [1.512, 9.627, 8.012], [6.535, 8.722, 11.123], [10.091, 1.973, 8.607], [9.099, 7.379, 9.955], [4.392, 3.856, 9.897], [7.318, 10.379, 5.551], [6.814, 1.097, 9.792], [4.248, 4.495, 11.382], [7.158, 10.046, 11.93], [7.854, 5.862, 6.266], [1.434, 7.113, 6.248], [0.15, 9.77, 12.54], [4.255, 6.092, 11.119], [1.994, 0.681, 5.983], [9.397, 4.352, 7.636], [10.367, 10.134, 10.995], [1.02, 10.258, 13.854], [1.438, 4.392, 11.37], [9.641, 6.127, 10.821], [5.338, 8.366, 12.105], [5.011, 2.874, 6.348], [5.503, 6.865, 6.048], [4.252, 7.87, 6.055], [7.672, 7.636, 10.733], [2.788, 8.151, 10.02], [1.064, 0.53, 10.342], [9.069, 6.907, 8.361], [4.816, 9.271, 5.34], [9.974, 8.76, 10.179], [2.795, 7.395, 12.786], [6.995, 3.712, 11.734], [2.5, 8.381, 8.404], [2.096, 2.129, 6.739], [8.59, 2.023, 6.54], [2.878, 6.976, 11.19], [5.71, 4.23, 5.767], [5.738, 3.947, 9.031], [9.463, 5.534, 12.322], [8.131, 4.616, 12.374], [7.621, 0.91, 11.178], [0.284, 4.549, 12.528], [1.685, 7.072, 7.868], [0.053, 6.23, 6.13], [9.991, 10.393, 6.257], [1.025, 9.971, 6.482], [5.521, 4.081, 12.302], [6.66, 10.376, 8.718], [6.28, 5.552, 6.554], [3.852, 8.416, 7.522], [5.303, 1.534, 5.466], [3.381, 3.003, 6.314], [5.571, 2.79, 7.892], [1.128, 8.597, 5.654], [0.944, 6.222, 15.372], [5.718, 0.02, 5.913], [2.946, 6.941, 5.563], [1.159, 5.813, 18.841], [8.409, 9.381, 17.47], [6.404, 9.205, 20.841], [6.352, 5.113, 16.991], [8.387, 8.903, 15.51], [6.402, 3.958, 20.842], [8.004, 2.574, 18.429], [8.155, 3.632, 22.653], [8.154, 8.883, 22.654], [4.652, 5.072, 21.136], [5.131, 10.261, 14.88], [10.044, 3.331, 17.137], [9.959, 1.799, 18.56], [9.903, 9.206, 20.837], [1.161, 1.19, 22.6], [8.153, 10.321, 21.127], [9.771, 7.376, 15.252], [2.871, 1.535, 18.518], [8.088, 3.866, 16.808], [9.906, 1.231, 20.646], [4.655, 1.19, 22.6], [2.901, 3.959, 20.843], [6.055, 2.465, 16.705], [8.006, 7.736, 18.534], [4.655, 10.32, 21.128], [4.599, 0.026, 18.822], [1.152, 3.63, 22.66], [9.883, 0.34, 17.1], [2.881, 0.216, 16.794], [6.404, 6.482, 20.651], [2.903, 7.736, 22.232], [9.045, 5.894, 16.541], [2.903, 2.483, 22.227], [4.632, 3.891, 17.306], [9.904, 2.485, 22.228], [2.578, 8.308, 17.595], [1.166, 9.663, 17.091], [1.149, 8.883, 22.654], [1.153, 5.07, 21.135], [9.747, 6.404, 18.43], [0.748, 9.083, 15.028], [2.906, 1.236, 20.64], [10.247, 8.139, 17.391], [3.019, 6.609, 18.475], [4.649, 3.63, 22.656], [6.429, 6.426, 18.524], [4.512, 9.424, 16.879], [9.907, 3.955, 20.841], [8.146, 1.193, 22.598], [8.18, 2.874, 15.142], [1.16, 6.442, 22.604], [1.152, 10.322, 21.127], [4.009, 8.003, 15.283], [2.908, 6.486, 20.648], [2.902, 9.21, 20.845], [9.903, 6.482, 20.65], [8.155, 6.442, 22.606], [8.192, 5.217, 19.006], [6.332, 1.336, 18.501], [6.402, 1.232, 20.642], [4.655, 8.88, 22.654], [6.404, 7.734, 22.232], [0.644, 1.195, 14.444], [4.65, 5.306, 19.019], [9.904, 7.738, 22.23], [2.974, 2.856, 16.9], [5.067, 7.784, 18.003], [6.402, 2.485, 22.226], [8.155, 5.072, 21.133], [4.654, 6.439, 22.61], [8.12, 0.128, 19.068], [4.665, 2.619, 18.872], [4.138, 9.068, 13.594], [1.179, 3.239, 15.378], [2.576, 10.21, 13.389], [2.797, 6.268, 14.882], [9.354, 6.648, 13.465], [7.169, 0.939, 14.913], [6.542, 10.277, 17.064], [2.967, 4.44, 14.499], [1.219, 10.497, 18.947], [3.408, 5.612, 16.815], [1.235, 2.553, 18.95]]}, "structure_after_r2SCAN": {"cell_angstrom": [10.5, 10.5, 28.0], "elements": "O Si O Si O O O O O O Si O Si O O O O Si O Si O O O Si O O Si O O O O Si Si Si O O Si O Si O O O O O O O Si Si Si O Si O Si Si O Si O O O O Si O Si Si O O O O O O Si O O Hf O O O O O O O Hf O O Hf O O Hf Hf Hf Hf O O O O O Hf O O O O O Hf O Hf Hf Hf O Hf O Hf Hf O O O Hf O Hf Hf O O O O Hf O O O O O O Hf O O Hf O O Hf O O Hf Hf O O O Zr Pm O Zr O Pm O O O O O", "tags": "10001100010110110101101110011001111100011100111000100111100001000000010011211212221112221112221121211221212112211211211221221222211222112112221111111111111", "positions_angstrom": [[0.95, 3.29, 10.267], [8.499, 0.38, 6.563], [6.005, 5.307, 8.155], [9.253, 5.872, 7.098], [7.319, 2.114, 12.16], [6.972, 3.796, 10.092], [2.183, 1.842, 8.344], [8.112, 10.235, 8.006], [0.698, 2.908, 6.423], [6.157, 9.118, 9.577], [9.8, 2.844, 7.27], [1.757, 5.863, 10.801], [0.986, 1.902, 9.437], [5.594, 0.103, 7.536], [2.845, 3.762, 11.89], [9.137, 0.698, 10.786], [1.512, 9.627, 8.012], [6.586, 8.679, 11.084], [10.091, 1.973, 8.607], [9.152, 7.353, 9.94], [4.392, 3.889, 9.887], [7.318, 10.379, 5.551], [6.735, 1.091, 9.796], [4.231, 4.433, 11.41], [7.149, 10.026, 11.897], [7.854, 5.862, 6.266], [1.434, 7.113, 6.248], [0.096, 9.872, 12.478], [4.239, 6.04, 11.231], [1.994, 0.681, 5.983], [9.397, 4.352, 7.636], [10.36, 10.137, 10.915], [1.113, 10.462, 13.637], [1.442, 4.366, 11.349], [9.694, 6.052, 10.726], [5.353, 8.301, 11.998], [5.011, 2.874, 6.348], [5.503, 6.865, 6.048], [4.252, 7.87, 6.055], [7.75, 7.613, 10.746], [2.832, 8.128, 9.99], [1.068, 0.545, 10.316], [9.069, 6.907, 8.361], [4.816, 9.271, 5.34], [10.044, 8.723, 10.144], [2.764, 7.567, 12.681], [7.008, 3.684, 11.716], [2.5, 8.381, 8.404], [2.096, 2.129, 6.739], [8.59, 2.023, 6.54], [2.898, 6.976, 11.171], [5.71, 4.23, 5.767], [5.738, 3.947, 9.031], [9.476, 5.522, 12.243], [8.135, 4.629, 12.303], [7.604, 0.883, 11.137], [0.292, 4.534, 12.521], [1.685, 7.072, 7.868], [0.053, 6.23, 6.13], [9.991, 10.393, 6.257], [1.025, 9.971, 6.482], [5.523, 3.986, 12.291], [6.66, 10.376, 8.718], [6.28, 5.552, 6.554], [3.852, 8.416, 7.522], [5.303, 1.534, 5.466], [3.381, 3.003, 6.314], [5.571, 2.79, 7.892], [1.128, 8.597, 5.654], [0.97, 6.401, 15.147], [5.718, 0.02, 5.913], [2.946, 6.941, 5.563], [1.24, 6.033, 18.529], [8.489, 9.598, 17.173], [6.479, 9.446, 20.506], [6.42, 5.297, 16.66], [8.455, 9.122, 15.221], [6.476, 4.199, 20.508], [8.063, 2.811, 18.03], [8.229, 3.873, 22.318], [8.228, 9.125, 22.319], [4.726, 5.314, 20.801], [5.144, 10.502, 14.606], [10.147, 3.552, 16.743], [10.018, 2.031, 18.213], [9.977, 9.448, 20.503], [1.235, 1.431, 22.266], [8.227, 10.562, 20.793], [9.838, 7.606, 14.977], [2.926, 1.779, 18.195], [8.204, 4.132, 16.442], [9.98, 1.473, 20.312], [4.729, 1.431, 22.265], [2.975, 4.2, 20.508], [6.03, 2.59, 16.342], [8.076, 7.953, 18.225], [4.729, 10.561, 20.794], [4.678, 0.257, 18.507], [1.226, 3.871, 22.326], [9.962, 0.554, 16.788], [2.944, 0.445, 16.504], [6.478, 6.724, 20.316], [2.977, 7.977, 21.898], [9.078, 6.143, 16.231], [2.977, 2.724, 21.893], [4.693, 4.098, 16.951], [9.978, 2.727, 21.894], [2.662, 8.535, 17.337], [1.248, 9.878, 16.824], [1.223, 9.124, 22.32], [1.228, 5.312, 20.801], [9.827, 6.623, 18.121], [0.889, 9.29, 14.809], [2.98, 1.477, 20.306], [10.321, 8.357, 17.109], [3.103, 6.821, 18.177], [4.723, 3.871, 22.322], [6.507, 6.63, 18.191], [4.577, 9.651, 16.608], [9.981, 4.196, 20.507], [8.22, 1.434, 22.263], [8.17, 3.122, 14.813], [1.234, 6.684, 22.27], [1.226, 10.564, 20.793], [4.051, 8.246, 15.042], [2.982, 6.727, 20.314], [2.976, 9.452, 20.511], [9.977, 6.723, 20.316], [8.229, 6.683, 22.272], [8.27, 5.434, 18.673], [6.398, 1.572, 18.172], [6.476, 1.474, 20.307], [4.729, 9.121, 22.319], [6.478, 7.975, 21.898], [0.816, 1.429, 14.191], [4.736, 5.523, 18.692], [9.978, 7.979, 21.895], [3.011, 3.087, 16.556], [5.16, 7.995, 17.674], [6.476, 2.726, 21.891], [8.23, 5.313, 20.798], [4.728, 6.681, 22.276], [8.198, 0.383, 18.736], [4.728, 2.858, 18.534], [4.19, 9.273, 13.357], [1.291, 3.464, 15.074], [2.614, 10.378, 13.029], [2.822, 6.519, 14.652], [9.367, 6.727, 13.276], [7.126, 1.168, 14.734], [6.626, 10.496, 16.758], [3.054, 4.717, 14.2], [1.285, 10.744, 18.65], [3.49, 5.826, 16.529], [1.29, 2.791, 18.604]]}, "notes_on_the_results": {"known_limit": "Where our DFT code holds a lanthanide's 4f shell in the core, it uses pslibrary's PAW files with an added f projector. That projector was set by agreement with VASP, so a repeat in VASP isn't wholly independent. "}, "run_times": ["melt and quench of 2 cells with the learned potential PET-MAD, 64 runs (155 atoms): 2,363 to 4,359 s each on 4 vCPUs (AMD EPYC, Intel Xeon).", "r²SCAN relaxation in our DFT code, 127 runs (155 atoms): 109 to 729 s each on 16 vCPUs (AMD EPYC, Intel Xeon).", "HSE06 single point in our DFT code, 4 runs (155 atoms): 402 to 594 s each on 16 vCPUs (AMD EPYC)."]}